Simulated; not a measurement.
{"formula": "RbYMgBr6", "space_group": "P-31c", "property": "effective masses", "method": {"name": "r²SCAN+rVV10 without spin–orbit coupling or phonons, as the bare bands' conductivity masses, averaged over each edge's carriers at 300 K", "program": "The DFT code and BoltzTraP2 26.3.1"}, "notes": ["A carrier's mass is the harmonic mean over directions.", "The distance to the next band is the least at one k-point, among the states within 0.1 eV of the edge.", "The remaining notes are on the crystal's structure and ground state.", "The gap of a halide in r²SCAN+rVV10 is typically 25 to 35% too narrow, by our tests."], "caution": "Some of these results are doubtful; see the notes after them.", "structure": {"cell": {"a": 7.082, "c": 14.676}, "sites": [["Rb", "2b", 0, 0, 0], ["Y", "2c", "1/3", "2/3", 0.25], ["Mg", "2d", "2/3", "1/3", 0.25], ["Br", "12i", 0.0122, 0.3785, 0.6424]], "relaxed_in": "r²SCAN+rVV10", "starting_structure": "a calculated one from the Alexandria database"}, "values": {"electron_mass_mₑ": 3.2, "electron_masses_by_direction_mₑ": {"in the ab plane": 2.3, "along c": 13}, "electron_density_of_states_mass_mₑ": 3.1, "effective_density_of_conduction_states_at_300_K_per_cm3": 1.3e+20, "conduction_bottom_at": "Γ", "distance_to_the_next_conduction_band_eV": 0.0, "hole_mass_mₑ": 5.0, "hole_masses_by_direction_mₑ": {"in the ab plane": 4.2, "along c": 7.7}, "hole_density_of_states_mass_mₑ": 9.2, "effective_density_of_valence_states_at_300_K_per_cm3": 7e+20, "valence_top_at": "M", "distance_to_the_next_valence_band_eV": 0.0}, "ground_state": {"method": "r²SCAN+rVV10", "program": "dft", "energy_above_hull_meV_per_atom": 27, "magnetic_order": "none"}, "notes_on_the_results": {"notes": ["With spin–orbit coupling the valence top is at Γ, so the holes' masses may differ from these."], "on_the_method": {"known_error": "We have no test on bands as narrow as its electrons' and holes', whose masses depend strongly on the functional, and whose real carriers often hop as small polarons."}}, "run_times": {"this_property": ["r²SCAN+rVV10 single point with band energies, 5 runs (18 atoms, 32 k-points): from 7 s (bands at 17 k-points) to 64 s (bands at 320 k-points) on 16 vCPUs, summing to 2.1 min.", "BoltzTraP2, band interpolation and Boltzmann transport (18 atoms, 19 bands, 117 irreducible k-points): 6 s on 4 vCPUs (AMD EPYC).", "Together these used 34 vCPU-minutes."]}}